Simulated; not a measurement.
{"material": "amorphous Sn₅₇Ga₂₃Ge₂₀ oxide", "nominal_atomic_percent": {"Ga": 7.97, "Ge": 6.93, "O": 65.34, "Sn": 19.76}, "how_its_cells_were_made": "The learned potential PET-MAD-S 1.6 cooled 6 melts of about 101 atoms (starting temperature 3200 to 3500 K) at 70 to 76 K/ps, with its pressure corrected to DFT's, to 45% of their starting temperature, and then to 300 K in a few ps. VASP, in r²SCAN+rVV10 without spin, then relaxed each glass's atoms and volume at 0 K. Springs kept the hot anions from pairing. So fast a quench leaves more disorder than a real glass has, and the composition may really crystallise or unmix.", "cell": "Number 5 of 6. One cell's values scatter about the glass's.", "atoms_in_the_cell": {"Ga": 8, "Ge": 7, "O": 66, "Sn": 20}, "structure": {"method": "A learned potential's quench, last relaxed in r²SCAN+rVV10 by our DFT code.", "cubic_cell_side_angstrom": 11.014, "positions_angstrom": {"Ga": [[2.55, 2.73, 0.04], [10.12, 3.36, 3.51], [7.76, 2.42, 9.38], [7.96, 5.46, 8.32], [10.13, 3.67, 10.69], [5.57, 9.34, 4.18], [10.0, 0.05, 6.95], [3.23, 6.93, 7.44]], "Ge": [[4.13, 0.56, 6.08], [7.19, 1.08, 5.67], [8.22, 9.02, 5.38], [9.15, 5.67, 1.9], [6.54, 10.52, 9.67], [4.39, 4.86, 2.86], [5.82, 9.29, 1.25]], "O": [[0.98, 10.92, 10.95], [0.43, 6.05, 5.3], [9.77, 5.45, 7.4], [5.6, 10.72, 0.19], [5.63, 1.56, 6.3], [10.2, 7.02, 2.17], [6.92, 9.75, 2.57], [1.24, 3.74, 6.6], [5.37, 3.76, 1.75], [7.67, 1.22, 1.19], [2.84, 5.86, 3.19], [6.89, 10.37, 5.26], [8.58, 1.25, 6.69], [4.15, 3.53, 7.98], [8.2, 3.57, 8.06], [9.55, 7.75, 5.28], [8.17, 10.16, 10.02], [10.08, 1.48, 2.81], [10.75, 9.87, 1.95], [2.34, 8.34, 6.77], [2.43, 2.01, 1.71], [4.22, 10.52, 4.71], [0.89, 3.58, 3.63], [2.23, 7.97, 1.31], [8.67, 9.6, 6.99], [1.6, 0.27, 3.27], [5.11, 7.11, 7.29], [4.48, 5.95, 1.18], [2.91, 1.63, 5.45], [11.0, 1.59, 7.54], [0.19, 10.05, 5.88], [10.06, 7.98, 10.4], [6.9, 7.98, 4.81], [3.81, 7.27, 9.48], [7.57, 1.75, 4.1], [9.28, 5.27, 10.03], [0.24, 3.99, 9.04], [9.16, 10.12, 4.15], [4.52, 9.04, 2.41], [4.4, 7.86, 4.65], [9.83, 4.08, 1.47], [5.73, 5.46, 3.79], [9.46, 2.03, 9.96], [0.91, 6.38, 10.89], [1.83, 5.96, 8.31], [4.3, 2.0, 10.73], [2.82, 4.43, 10.41], [6.83, 3.21, 10.77], [5.76, 9.47, 8.57], [7.57, 6.06, 1.34], [3.78, 0.19, 7.75], [8.98, 5.03, 3.55], [6.39, 1.17, 9.03], [7.84, 7.38, 8.59], [3.45, 5.59, 6.0], [4.97, 1.05, 2.66], [7.39, 5.68, 6.32], [9.62, 3.63, 5.38], [6.28, 5.57, 9.47], [10.5, 10.44, 8.64], [0.56, 2.49, 0.16], [2.21, 2.03, 9.23], [1.3, 8.39, 4.05], [6.13, 8.04, 0.12], [10.72, 7.79, 7.93], [3.58, 3.59, 3.84]], "Sn": [[0.19, 10.04, 3.9], [6.23, 5.05, 0.38], [0.58, 7.93, 6.1], [3.27, 1.59, 3.5], [5.83, 7.56, 9.14], [5.79, 1.85, 1.07], [0.66, 0.95, 1.58], [8.22, 0.38, 2.83], [2.24, 3.99, 8.32], [0.21, 8.14, 0.93], [1.97, 4.67, 4.9], [4.37, 1.77, 8.75], [5.6, 6.39, 5.51], [10.2, 3.39, 7.25], [2.9, 6.38, 10.98], [10.9, 6.18, 9.13], [9.27, 5.72, 5.41], [3.04, 7.86, 3.2], [9.2, 8.89, 8.85], [0.3, 1.06, 9.49]]}}, "density": {"method": "The volume that VASP's r²SCAN+rVV10 gave after the learned potential's quench.", "known_error": "It was 4% from the measured density (root mean square) in 45 oxide glasses and dense films.", "g_per_cm3": 5.59}, "thermal_conductivity": {"method": "Calculated by the harmonic theory of Allen and Feldman, in r²SCAN+rVV10 without spin, by our plane-wave PAW DFT code. That relaxed the cell's atoms again at its volume, to 0.003 eV/Å, and found its force constants by perturbation theory, at 500 eV and Γ. They were interpolated to 4×4×4 wavevectors, with the long-ranged forces of the Born charges. A mode's diffusivity sums its couplings to the others by the heat flux, and we gave that sum's delta function a Gaussian's standard deviation of 1.1 meV, which is four spacings of the lower half of the modes. The modes have Bose–Einstein statistics, and the structure is frozen at every temperature. Anharmonicity, the long free paths of sound waves, any electrons' heat and a film's interfaces are left out.", "known_error": "It usually reads low, and it failed its check on films. For about 55 bulk oxide glasses at room temperature, it gave a median 0.8 of the measured value, and 0.65 to 1.1 for eight in ten. About a quarter of those were measured as diffusivities, which we multiplied by our own heat capacities. For 19 oxide and nitride films the median was 0.8 too, but that range was 0.5 to 1.6, and it predicted the changes between one laboratory's films no better than assuming none. In–Zn and In–Ga–Zn oxides read 0.45 to 0.75, and no oxide of Hf or Zr could be checked. Other temperatures are nearly unchecked, and the cold values can be much lower still, as Si₃N₄'s was at 100 K.", "at_300_k_w_per_m_k": 0.7, "along_x_y_and_z_at_300_k_w_per_m_k": [0.679, 0.651, 0.768], "by_temperature_w_per_m_k": {"100 K": 0.381, "150 K": 0.508, "200 K": 0.595, "250 K": 0.656, "300 K": 0.7, "400 K": 0.754, "500 K": 0.784, "600 K": 0.803}}, "dielectric_response": {"method": "Perturbation theory in r²SCAN+rVV10 by our DFT code, on a shifted 2×2×2 mesh, with the ions' part from the harmonic modes at Γ. One soft mode can dominate that part in a cell.", "known_error": "These weren't themselves checked against measurements. In 356 oxide cells both constants were a median 2% above those of a method in VASP, whose static constant erred by about 25% against measured oxides. That one was 1.6 to 1.8 times too high for five of nine films with much La or Zr, and only 0.4 to 0.6 of the four highest measured constants, those of Nb₂O₅, SrTa₂O₆, LaLuO₃ and a bismuth borate.", "electronic_dielectric_constant": 3.75, "static_dielectric_constant": 11.4, "mean_born_charges_e": {"Ga": 3.08, "Ge": 3.42, "O": -1.96, "Sn": 4.03}}, "run_times": ["r²SCAN+rVV10 relaxation, perturbation theory with a field and Allen–Feldman sums in our DFT code (101 atoms): 670 s on 16 vCPUs (AMD EPYC)."]}